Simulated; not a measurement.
{"formula": "Na4Ga3Ge3O12I", "space_group": "P-43n", "property": "electronic permittivity and Born charges", "method": {"name": "HSE06 perturbation theory, with the ions held, on the structure from r²SCAN", "program": "dft", "known_error": "In our tests of HSE06 on 19 crystals without moments, the electronic permittivity was typically 2% from the measured one, and at worst 35% too low."}, "notes": ["The indices and the reflectance, at normal incidence, hold well below the gap and above the vibrations, and the polarisability is by Clausius and Mossotti's relation.", "Tensors have x along a and y in the plane of a and b, and a Born tensor is that of the atom at its site's listed position, with a row for each direction of the field.", "The structure's stability wasn't tested in HSE06.", "The values leave out spin–orbit coupling.", "The remaining notes are on the crystal's structure and ground state.", "The gap in r²SCAN is typically 20 to 30% too narrow, by our tests.", "With spin–orbit coupling a gap in r²SCAN is usually too narrow, so it needn't be nearer the real one than the gap without."], "caution": "Some of these results are doubtful; see the notes after them.", "values": {"electronic_permittivity": 2.53, "refractive_index": 1.59, "principal_refractive_indices": [1.591, 1.591, 1.591], "birefringence": 0.0, "reflectance_below_the_gap": 0.052, "electronic_polarisability_Å3_per_formula_unit": 32.0, "electronic_permittivity_tensor": [[2.53, 0, 0], [0, 2.53, 0], [0, 0, 2.53]], "born_charges_e": [{"site": "Na", "mean": 1.05, "tensor": [[1.05, 0.02, 0.03], [0.03, 1.05, 0.02], [0.02, 0.03, 1.05]]}, {"site": "Ga", "mean": 2.83, "tensor": [[3.11, 0, 0], [0, 2.69, 0.36], [0, -0.36, 2.69]]}, {"site": "Ge", "mean": 3.19, "tensor": [[3.41, 0, 0], [0, 3.07, -0.39], [0, 0.39, 3.07]]}, {"site": "O", "mean": -1.78, "tensor": [[-1.36, 0.03, 0.04], [0.12, -2.0, -0.75], [0, -0.78, -1.97]]}, {"site": "I", "mean": -0.94}]}, "structure": {"cell": {"a": 9.261}, "sites": [["Na", "8e", 0.1888, 0.1888, 0.1888], ["Ga", "6c", 0.25, 0.5, 0], ["Ge", "6d", 0.25, 0, 0.5], ["O", "24i", 0.0729, 0.3584, 0.6484], ["I", "2a", 0, 0, 0]], "relaxed_in": "r²SCAN", "starting_structure": "a calculated one from the Materials Cloud three-dimensional crystals database, as copied in the data set Massive Atomic Diversity"}, "ground_state": {"method": "r²SCAN", "program": "dft", "energy_above_hull_meV_per_atom": 0, "magnetic_order": "none"}, "notes_on_the_results": {"notes": ["Those differ slightly, which adds to the error of any difference between the runs, and can by itself fail a check.", "The field's k-mesh was a little too coarse. So HSE06's response is corrected by two thirds of the change that r²SCAN shows from that mesh to a converged one, since HSE06's electronic permittivity changed by about that share in our tests. Uncorrected, the mean electronic permittivity is 2.52.", "The remaining notes are on the crystal's structure and ground state.", "The ground state's band edges weren't searched for again with spin–orbit coupling, so its gap with that may be too wide."]}, "run_times": {"this_property": ["HSE06 single point (46 atoms, 4 k-points): 28 s on 16 vCPUs (Intel Xeon).", "HSE06 DFPT permittivity and Born charges with their ground state (46 atoms, 4 k-points): 7.7 min on 32 vCPUs (Intel Xeon).", "r²SCAN DFPT permittivity and Born charges with their ground state (46 atoms, 4 k-points): 94 s on 16 vCPUs (Intel Xeon).", "r²SCAN DFPT permittivity and Born charges with their ground state (46 atoms, 3×3×3 k-mesh, further k-points of its own for the field's response): 31 s on 16 vCPUs (AMD EPYC).", "Together these used 4.8 vCPU-hours."]}}